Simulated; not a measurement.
{"formula": "Rb4YbI6", "space_group": "R-3c", "property": "orbital make-up of the electronic states", "method": {"name": "r²SCAN+rVV10, with Löwdin's projections of the states", "program": "our DFT code", "known_error": "In our tests on 61 crystals, our DFT code and VASP agreed within 0.05 eV on a centre and 1 point on a share nine times in ten, but another choice of orbitals often changes a share by 10 to 60% of itself, and typically moves a centre by 0.1 eV, or by 0.3 for an early metal's d and 0.7 for a metal's p."}, "notes": ["Our DFT code projects the states on free atoms' orbitals, made orthogonal by Löwdin's method, and our own script averages over energy, so counts and shares are approximate.", "A shell's centre is the mean energy of the middle 80% of its filled states, over all its element's atoms, and its marks are the means around their 10% and 90% points. Its count includes its share of the bonds, so a formally empty shell has one too.", "Energies are from the valence-band top, and states are counted down to −12 eV, or −17 for Rb 4p, Yb 5d and I 5p. A shell may have gaps between its marks, so its centre is a mean and needn't be a level. Weight in a distant band can pull a mark far out, and the centre too.", "The shares of the highest filled and the lowest empty state are means over any states that are degenerate with them. Those within 0.3 eV can differ, since a flatter band nearby can outweigh that state.", "The d shell of Yb is wide enough to take in part of the neighbours' states, so its weight in the filled states can be too high.", "These states are calculated without spin–orbit coupling, which would split I 5p, Rb 4p and Yb 4f, and could mix or swap the make-up of the band edges.", "The remaining notes are on the crystal's structure and ground state.", "r²SCAN binds trivalent Yb too weakly, by about 0.6 eV for each Yb atom beyond its usual error, and divalent YbCl₂ by 0.4, in our tests against measurement.", "r²SCAN puts ytterbium's filled 4f states too high, so the real gap may be much wider than r²SCAN's.", "The ground state's band edges weren't searched for again with spin–orbit coupling, so its gap with that may be too wide. The ground state's two gaps alone don't show whether spin–orbit coupling has inverted the bands.", "With spin–orbit coupling a gap in r²SCAN+rVV10 is usually too narrow, unless the bands are inverted, so it needn't be nearer the real one than the gap without."], "caution": "Some of these results are doubtful; see the notes after them.", "values": {"filled_shells": {"Rb 4p": {"electrons_per_atom": 6.0, "centre_eV": -13.07, "lower_mark_eV": -13.1, "upper_mark_eV": -12.9}, "Yb 5d": {"electrons_per_atom": 1.6, "centre_eV": null, "lower_mark_eV": null, "upper_mark_eV": -4.0}, "Yb 4f": {"electrons_per_atom": 14.0, "centre_eV": -0.01, "lower_mark_eV": 0.0, "upper_mark_eV": 0.0}, "I 5p": {"electrons_per_atom": 5.6, "centre_eV": -4.23, "lower_mark_eV": -5.0, "upper_mark_eV": -3.5}}, "shares_within_0.3_eV_of_the_valence_band_top_percent": {"Yb 4f": 99}, "shares_within_0.3_eV_of_the_conduction_band_bottom_percent": {"I 5p": 2, "Yb 5d": 2, "the rest": 95}, "shares_of_the_highest_filled_state_percent": {"Yb 4f": 99, "I 5p": 1}, "shares_of_the_lowest_empty_state_percent": {"Yb 5d": 1, "the rest": 99}}, "structure": {"cell": {"a": 13.993, "c": 17.349}, "sites": [["Rb", "6a", 0, 0, 0.25], ["Rb", "18e", 0.3817, 0, 0.25], ["Yb", "6b", 0, 0, 0], ["I", "36f", 0.0335, 0.1963, 0.396]], "relaxed_in": "r²SCAN+rVV10", "starting_structure": "a calculated one from the Materials Project"}, "ground_state": {"method": "r²SCAN+rVV10", "program": "our DFT code", "energy_above_hull_meV_per_atom": 0, "magnetic_order": "none"}, "notes_on_the_results": {"notes": ["Part of Yb 5d lies far down, among the s bands, which pull its lower mark down to −14.4 eV, and can pull its centre too, which comes out at −6.98 eV, so neither is given as a value.", "The highest energy at which Rb 4p holds most of the states is −12.84 eV, and the next band begins 7.10 eV above that.", "The rest of the states lies in shells that aren't named, such as most elements' outer s, or in no orbital, as between the atoms. At the conduction-band bottom it is so large that the named shells are a poor description. Most metals' empty p shells aren't projected on, so their neighbours' counts and shares take in part of that weight."]}, "run_times": {"this_property": ["Our DFT code, r²SCAN+rVV10 single point with density of states (22 atoms, 3×3×3 k-mesh, 6×6×6 k-mesh for the density of states): 77 s on 16 vCPUs (AMD EPYC)."]}}